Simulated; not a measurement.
{"formula": "Sr3PdAl3Si2", "space_group": "P-62m", "property": "plasma frequency and Fermi velocity", "method": {"name": "r²SCAN", "program": "The DFT code and BoltzTraP2 26.3.1", "known_error": "In our tests on 28 metals, its plasma frequencies missed the measured ones by 13% in the median and were mostly too high, most of all in the magnets Fe and FeSn, at 1.7 and 2.6 times the measured."}, "notes": ["BoltzTraP2 interpolated the bands from 96 irreducible k-points. The sums over the Fermi surface are at 300 K, without spin–orbit coupling. The plasma frequency is Drude's, unscreened. All electrons are taken to have one mean free path λ, which isn't calculated. Correlations that make electrons heavier are left out."], "structure": {"cell": {"a": 7.139, "c": 4.613}, "sites": [["Sr", "3f", 0.4238, 0, 0], ["Pd", "1a", 0, 0, 0], ["Al", "3g", 0.7704, 0, 0.5], ["Si", "2d", "1/3", "2/3", 0.5]], "relaxed_in": "r²SCAN", "starting_structure": "a calculated one from the Alexandria database"}, "values": {"plasma_frequency_eV": 2.89, "rms_fermi_velocity_1e5_m_per_s": 4.34, "resistivity_times_mean_free_path_1e-16_ohm_m2": 29.0, "lowest_plasma_frequency_eV": 1.85, "highest_plasma_frequency_eV": 3.29, "resistivity_times_mean_free_path_along_best_axis_1e-16_ohm_m2": 22.8, "resistivity_times_mean_free_path_along_worst_axis_1e-16_ohm_m2": 64.2}, "ground_state": {"method": "r²SCAN", "program": "dft", "energy_above_hull_meV_per_atom": 116, "magnetic_order": "none"}, "notes_on_the_results": {"notes": ["The plasma frequency is 3.29 eV in the ab plane and 1.85 along c, with a root mean square of 2.89. On their own k-mesh, these sums have 0.38 states per eV and atom at the Fermi level.", "The resistivity times λ is 22.8 × 10⁻¹⁶ Ω m² in the ab plane and 64.2 along c, with a harmonic mean of 29.0."]}, "run_times": {"this_property": ["r²SCAN single point with band energies, 2 runs (9 atoms, 324 k-points): 15 s (bands at 48 k-points) and 16 s (bands at 96 k-points) on 4 vCPUs (AMD EPYC).", "r²SCAN single point with band energies (9 atoms, 324 k-points, bands at 320 k-points): 55 s on 16 vCPUs (Intel Xeon).", "BoltzTraP2, band interpolation and Boltzmann transport, 2 runs (9 atoms, 4 bands): 6 s (48 irreducible k-points) and 7 s (96 irreducible k-points) on 4 vCPUs (AMD EPYC).", "Together these used 18 vCPU-minutes."]}}